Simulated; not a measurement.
{"formula": "CsGdZnSe3", "space_group": "Cmcm", "property": "orbital make-up of the electronic states", "method": {"name": "r²SCAN+rVV10, with Löwdin's projections of the states", "program": "our DFT code", "known_error": "In our tests on 61 crystals, our DFT code and VASP agreed within 0.05 eV on a centre and 1 point on a share nine times in ten, but another choice of orbitals often changes a share by 10 to 60% of itself, and typically moves a centre by 0.1 eV, or by 0.3 for an early metal's d and 0.7 for a metal's p."}, "notes": ["Our DFT code projects the states on free atoms' orbitals, made orthogonal by Löwdin's method, and our own script averages over energy, so counts and shares are approximate.", "A shell's centre is the mean energy of the middle 80% of its filled states, over all its element's atoms, and its marks are the means around their 10% and 90% points. Its count includes its share of the bonds, so a formally empty shell has one too.", "In our tests against measurement (in arXiv:1505.05245 and arXiv:2007.11150), r²SCAN put the d states of Zn and Cd 1.6 to 3.2 eV too high.", "r²SCAN puts Gd's filled 4f states about 3 eV too high, and its empty ones too low.", "Energies are from the valence-band top, and states are counted down to −12 eV, or −17 for Cs 5p, Gd 5d, Zn 3d and Se 4p. A shell may have gaps between its marks, so its centre is a mean and needn't be a level. Weight in a distant band can pull a mark far out, and the centre too.", "The shares of the highest filled and the lowest empty state are means over any states that are degenerate with them. Those within 0.3 eV can differ, since a flatter band nearby can outweigh that state.", "The rest of the states lies in shells that aren't named, such as most elements' outer s, or in no orbital, as between the atoms. Most metals' empty p shells aren't projected on, so their neighbours' counts and shares take in part of that weight.", "The empty d shell of Cs isn't projected on, so the other atoms' shares take in part of that weight.", "The d shell of Gd is wide enough to take in part of the neighbours' states, so its weight in the filled states can be too high.", "These states are calculated without spin–orbit coupling, which would split Cs 5p, Gd 4f and Se 4p.", "The remaining notes are on the crystal's structure and ground state.", "The gap in r²SCAN+rVV10 is typically 20 to 30% too narrow, by our tests.", "r²SCAN+rVV10 can choose the wrong magnetic order, or give one to a crystal that really has none."], "structure": {"cell": {"a": 4.159, "b": 15.771, "c": 10.997}, "sites": [["Cs", "4c", 0, 0.2592, 0.25], ["Gd", "4a", 0, 0, 0], ["Zn", "4c", 0, 0.5407, 0.25], ["Se", "4c", 0, 0.9459, 0.25], ["Se", "8f", 0, 0.38, 0.5608]], "relaxed_in": "r²SCAN+rVV10", "starting_structure": "a measured one from the Crystallography Open Database"}, "values": {"filled_shells": {"Cs 5p": {"electrons_per_atom": 6.0, "centre_eV": -7.86, "lower_mark_eV": -8.2, "upper_mark_eV": -7.6}, "Gd 5d": {"electrons_per_atom": 1.9, "centre_eV": null, "lower_mark_eV": null, "upper_mark_eV": -1.1}, "Gd 4f": {"electrons_per_atom": 7.1, "centre_eV": -4.33, "lower_mark_eV": -4.4, "upper_mark_eV": -4.3}, "Zn 3d": {"electrons_per_atom": 10.0, "centre_eV": -6.36, "lower_mark_eV": -6.4, "upper_mark_eV": -6.2}, "Se 4p": {"electrons_per_atom": 4.9, "centre_eV": -1.68, "lower_mark_eV": -3.7, "upper_mark_eV": -0.5}}, "shares_within_0.3_eV_of_the_valence_band_top_percent": {"Se 4p": 92, "Gd 4f": 3, "Gd 5d": 1, "Zn 3d": 1, "the rest": 3}, "shares_within_0.3_eV_of_the_conduction_band_bottom_percent": {"Gd 4f": 91, "Gd 5d": 5, "Se 4p": 1, "the rest": 3}, "shares_of_the_highest_filled_state_percent": {"Se 4p": 93, "Gd 4f": 4, "Zn 3d": 2, "the rest": 2}, "shares_of_the_lowest_empty_state_percent": {"Gd 5d": 38, "Gd 4f": 31, "Se 4p": 7, "the rest": 24}}, "ground_state": {"method": "r²SCAN+rVV10", "program": "our DFT code", "energy_above_hull_meV_per_atom": 0, "magnetic_order": "antiferromagnetic"}, "notes_on_the_results": {"notes": ["Part of Gd 5d lies far down, among the s bands, which pull its lower mark down to −11.5 eV, and can pull its centre too, which comes out at −3.06 eV, so neither is given as a value.", "The highest energy at which Cs 5p holds most of the states is −7.54 eV, and the next band begins 1.00 eV above that."]}, "run_times": {"this_property": ["Our DFT code, r²SCAN+rVV10 single point with density of states (24 atoms, 36 k-points, 245-point k-mesh for the density of states, spin-polarised): 2.6 min on 16 vCPUs (AMD EPYC)."]}}